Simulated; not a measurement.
{"formula": "C20H10Cl2N2O2", "space_group": "P-1", "property": "relaxed structure and formation energy", "method": {"name": "r²SCAN+rVV10", "program": "dft", "known_error": "On molecular and organic crystals with hydrogen in our tests, none with a Hubbard U, it put 14 formation energies 0.1 eV per atom below their measured enthalpies, and made volumes 5% too small, on average. Its competing phases and elements may have used any of our builds. Put on one zero, their energies agreed within 0.13 meV per atom in nine of ten, but about one magnetic run in fifty ended in another state."}, "notes": ["The hull is built from a list of measured and predicted phases of these elements, in the same method. Most of those were relaxed by a learned potential and then loosely by DFT, which in a few left the potential's cell as it was.", "The formation energy leaves out zero-point energy, which matters with so much hydrogen, and in our tests those of compounds rich in N–H bonds lay 0.06 to 0.19 eV per atom below their measured enthalpies.", "The cohesive energy is relative to free atoms, and not to free molecules.", "An organic compound can lie far above the hull and still keep, since its bonds change only over high barriers.", "The groups are judged by their atoms' distances, and leave out bonds to metals.", "A label such as C1 counts that element's sites, in the structure's order.", "The formation energy is relative to graphite, H₂ molecules, O₂ molecules, N₂ molecules and Cl₂ molecules.", "Our list of phases has no other structure of this formula, so none was compared."], "caution": "Some of these results are doubtful; see the notes after them.", "values": {"formation_energy_eV_per_atom": -0.138, "energy_above_hull_meV_per_atom": 244, "cohesive_energy_eV_per_atom": 5.57, "band_gap_eV": 1.48, "gap_is_direct": false, "least_direct_gap_eV": 1.62, "density_g_per_cm3": 1.79, "volume_Å3_per_atom": 9.84, "magnetic_order": "none", "covalent_groups_of_non_metals_per_formula_unit": {"C20H10Cl2N2O2": 1}, "dimensions_of_bonding": 0, "is_polar": false, "nearest_neighbours_Å": {"H–N": 1.02, "C–H": 1.08, "C–O": 1.25, "C–N": 1.36, "C–C": 1.37, "C–Cl": 1.73}, "neighbours": {"C1 and C4": "3 C at 1.39 to 1.46 Å", "C2, C3, C8 and C10": "1 H at 1.08 Å and 2 C at 1.37 to 1.41 Å (C–C–C 118 to 122°)", "C5 and C7": "1 N at 1.36 to 1.37 Å and 2 C at 1.39 to 1.42 Å", "C6": "1 O at 1.25 Å and 2 C at 1.45 and 1.46 Å", "C9": "2 C at 1.37 and 1.40 Å (123° apart) and 1 Cl at 1.73 Å", "H1, H2, H3 and H5": "1 C at 1.08 Å", "H4": "1 N at 1.02 Å, facing 1 O at 1.86 Å (N–H···O 159°)", "O": "1 C at 1.25 Å", "N": "1 H at 1.02 Å and 2 C at 1.36 and 1.37 Å (C–N–C 123°)", "Cl": "1 C at 1.73 Å"}, "lowest_mixture_of_other_formulas": [{"formula": "C", "share_of_atoms": 0.542}, {"formula": "NH4Cl", "space_group": "P-43m", "share_of_atoms": 0.333, "formation_energy_eV_per_atom": -0.706, "structure_is_from": "the Materials Project"}, {"formula": "H2O", "space_group": "R-3", "share_of_atoms": 0.083, "formation_energy_eV_per_atom": -1.067, "structure_is_from": "the Materials Project"}, {"formula": "CO2", "space_group": "Pa-3", "share_of_atoms": 0.042, "formation_energy_eV_per_atom": -1.384, "structure_is_from": "the Materials Project"}], "energy_above_that_mixture_meV_per_atom": 244}, "measured": ["Measured at 93 K: a = 3.764 Å, b = 5.853 Å, c = 16.746 Å, α = 85.20°, β = 83.79° and γ = 89.32° (Senju et al., Acta Crystallographica E, 2006; COD 2207847). The relaxed volume is 3.0% smaller. In the measured cell, the relaxed fractional coordinates put every atom but H within 0.04 Å of its measured place, and every H within 0.26 Å. A measured place of H is often rough, above all where it was found with X-rays, which hardly see H and put it too near the atom that it is bonded to.", "Measured: volume 10.48 Å³/atom (300 K, diffraction)."], "structure": {"cell": {"a": 3.732, "b": 5.75, "c": 16.685, "alpha": 84.47, "beta": 83.89, "gamma": 90.22}, "sites": [["C", "2i", 0.0182, 0.4104, 0.2245], ["C", "2i", 0.0617, 0.3178, 0.3039], ["C", "2i", 0.0581, 0.5663, 0.6303], ["C", "2i", 0.0717, 0.3959, 0.076], ["C", "2i", 0.1071, 0.3868, 0.9307], ["C", "2i", 0.1529, 0.2896, 0.1553], ["C", "2i", 0.1554, 0.3726, 0.7871], ["C", "2i", 0.1739, 0.2861, 0.0068], ["C", "2i", 0.2212, 0.3488, 0.6442], ["C", "2i", 0.2704, 0.25, 0.7204], ["H", "2i", 0.0257, 0.6383, 0.5692], ["H", "2i", 0.1922, 0.1508, 0.3126], ["H", "2i", 0.3094, 0.1203, 0.0134], ["H", "2i", 0.3505, 0.1259, 0.8674], ["H", "2i", 0.4003, 0.0835, 0.7305], ["O", "2i", 0.3312, 0.1075, 0.1621], ["N", "2i", 0.2135, 0.2793, 0.8627], ["Cl", "2i", 0.3731, 0.2, 0.5618]], "relaxed_in": "r²SCAN+rVV10", "before_relaxation": {"source": "a measured one from the Crystallography Open Database", "space_group": "P-1", "cell": {"a": 3.764, "b": 5.853, "c": 16.746, "alpha": 85.2, "beta": 83.79, "gamma": 89.32}, "sites": [["C", "2i", 0.0155, 0.412, 0.2237], ["C", "2i", 0.059, 0.321, 0.3034], ["C", "2i", 0.0589, 0.5644, 0.6316], ["C", "2i", 0.0715, 0.3975, 0.0754], ["C", "2i", 0.1095, 0.3899, 0.9304], ["C", "2i", 0.1521, 0.2895, 0.1547], ["C", "2i", 0.1585, 0.3764, 0.7863], ["C", "2i", 0.1758, 0.2893, 0.0056], ["C", "2i", 0.2245, 0.3509, 0.6444], ["C", "2i", 0.2763, 0.2534, 0.7191], ["H", "2i", 0.0297, 0.6276, 0.5785], ["H", "2i", 0.1733, 0.1766, 0.3114], ["H", "2i", 0.2938, 0.1451, 0.0094], ["H", "2i", 0.3272, 0.1676, 0.8677], ["H", "2i", 0.3878, 0.1076, 0.7259], ["O", "2i", 0.327, 0.1099, 0.1602], ["N", "2i", 0.2179, 0.2827, 0.8615], ["Cl", "2i", 0.3744, 0.202, 0.5611]]}}, "notes_on_the_results": {"notes": ["DFT reaches this structure both by itself and after a learned potential has taken the relaxation's first steps. No distortion of lower symmetry was looked for, except any that an order of spins or orbitals brings, so the crystal may be unstable against one.", "The strongest bonds, judged by their lengths, form separate C₂₀H₁₀O₂N₂Cl₂ groups, and the shortest contact between those is H–O at 1.86 Å. Between atoms other than H it is O–N at 2.84 Å.", "No moments survive from a start with parallel spins.", "The band gap is indirect, from a point near k = (−0.31, 0.04, 0.23) to the zone-boundary point k = (0.5, −0.5, 0). The least direct gap lies at the zone-boundary point k = (0.5, −0.5, 0). Here k is in the reciprocal axes of the conventional cell.", "In our tests on crystals of molecules, so narrow a gap in r²SCAN+rVV10 was typically 25 to 40% narrower than HSE06's, which may itself be too narrow."]}, "run_times": {"relaxation_and_ground_state": ["The learned potential PET-MAD, first guess at the structure, which DFT may not use (36 atoms): 17 s on 4 vCPUs (Intel Xeon).", "r²SCAN+rVV10 single point, 2 runs (36 atoms, spin-polarised): 9 s (24 k-points) and 12 s (30 k-points) on 16 vCPUs (AMD EPYC).", "r²SCAN+rVV10 relaxation, 5 runs (36 atoms): from 8 s (30 k-points, 2 steps) to 21 s (24 k-points, 12 steps) on 16 vCPUs (AMD EPYC), summing to 69 s.", "r²SCAN+rVV10 single point with band energies, 3 runs (36 atoms, 30 k-points): from 8 s (bands at 30 k-points) to 13 s (bands at 92 k-points) on 16 vCPUs (AMD EPYC), summing to 31 s.", "Together these used 33 vCPU-minutes."]}}